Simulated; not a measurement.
{"material": "amorphous Sb₃₉As₂₂Te₃₉", "nominal_atomic_percent": {"As": 22.0, "Sb": 39.0, "Te": 39.0}, "how_its_cells_were_made": "A learned potential (a NEP) cooled 6 melts of about 100 atoms (starting temperature 1200 K) at 0.7 to 2.1 K/ps, under 0.3 GPa, and another, PET-MAD, annealed them. VASP, in r²SCAN+rVV10 without spin, then relaxed each glass's atoms and volume at 0 K. The melts were cooled under a load, which was chosen to bring six trial glasses near their measured densities. So fast a quench leaves more disorder than a real glass has, and the composition may really crystallise or unmix.", "cell": "Number 3 of 6. One cell's values scatter about the glass's.", "atoms_in_the_cell": {"As": 22, "Sb": 38, "Te": 38}, "structure": {"method": "A learned potential's quench, last relaxed in r²SCAN+rVV10 by our DFT code.", "cubic_cell_side_angstrom": 14.723, "positions_angstrom": {"As": [[7.51, 8.6, 1.17], [6.0, 7.53, 10.07], [0.78, 8.9, 0.53], [7.87, 11.01, 1.32], [13.11, 12.85, 11.73], [1.76, 4.25, 0.59], [7.17, 4.89, 12.21], [0.96, 10.69, 9.79], [3.5, 11.16, 4.52], [1.71, 11.19, 7.44], [11.24, 13.72, 7.6], [11.09, 9.98, 14.16], [0.22, 9.66, 3.76], [5.18, 2.41, 0.21], [4.29, 9.84, 2.64], [13.12, 6.83, 12.86], [7.15, 5.34, 1.41], [10.77, 13.58, 11.58], [5.6, 4.75, 14.23], [12.71, 6.55, 5.56], [5.28, 5.81, 2.93], [10.97, 0.76, 9.85]], "Sb": [[5.44, 11.83, 0.5], [12.8, 10.1, 1.5], [3.88, 1.49, 9.82], [6.38, 8.38, 3.62], [10.0, 7.67, 1.64], [2.34, 0.49, 2.17], [1.64, 5.27, 10.91], [5.06, 11.4, 11.18], [4.12, 10.05, 7.41], [10.46, 3.12, 11.82], [13.18, 10.29, 12.55], [5.21, 1.74, 7.22], [6.39, 4.76, 5.08], [13.19, 4.71, 14.52], [1.23, 12.1, 3.33], [10.68, 13.03, 3.46], [14.54, 0.02, 14.07], [7.83, 9.86, 7.26], [9.01, 11.76, 13.65], [3.59, 3.15, 2.24], [0.08, 9.26, 6.4], [3.39, 6.33, 0.27], [2.21, 3.15, 12.87], [13.47, 12.12, 9.2], [11.52, 9.25, 10.45], [12.66, 4.53, 3.82], [7.57, 2.66, 1.45], [12.96, 0.58, 6.17], [2.2, 8.08, 2.75], [13.45, 5.32, 10.71], [10.51, 7.33, 12.42], [8.35, 0.58, 9.4], [6.92, 8.19, 12.59], [5.18, 13.18, 4.95], [9.44, 2.4, 5.82], [10.19, 6.2, 6.49], [2.66, 13.9, 8.51], [14.48, 5.17, 6.99]], "Te": [[14.5, 0.04, 8.82], [1.58, 11.44, 0.51], [0.41, 3.47, 4.81], [5.25, 4.98, 10.44], [5.47, 12.52, 8.35], [2.7, 0.04, 14.1], [11.7, 2.86, 7.5], [10.9, 9.62, 3.48], [3.67, 8.7, 9.93], [6.56, 2.04, 4.01], [8.89, 14.36, 6.56], [11.09, 0.57, 13.62], [10.46, 8.89, 7.2], [7.75, 3.08, 8.32], [1.86, 7.09, 6.44], [10.37, 4.41, 14.49], [14.41, 1.58, 1.77], [11.16, 1.13, 3.7], [9.27, 14.12, 0.64], [12.37, 12.11, 5.58], [6.72, 7.25, 6.91], [7.76, 2.3, 12.31], [13.62, 7.73, 9.25], [13.49, 6.5, 1.97], [14.36, 2.18, 12.25], [2.89, 0.2, 5.69], [4.07, 4.22, 6.62], [9.39, 5.8, 3.72], [7.95, 10.18, 10.91], [12.99, 12.87, 1.79], [6.2, 13.48, 12.91], [2.21, 12.48, 11.28], [7.63, 10.96, 4.69], [1.72, 3.1, 8.97], [5.55, 14.24, 2.31], [4.63, 9.56, 13.57], [9.73, 5.55, 10.27], [1.78, 7.6, 13.05]]}}, "density": {"method": "The volume that VASP's r²SCAN+rVV10 gave after the learned potential's quench.", "known_error": "It was about 4% under the measured density in 32 chalcogenide glasses and films.", "g_per_cm3": 5.79}, "thermal_conductivity": {"method": "Calculated by the harmonic theory of Allen and Feldman, in r²SCAN+rVV10 without spin, by our plane-wave PAW DFT code. That relaxed the cell's atoms again at its volume, to 0.003 eV/Å, and found its force constants by perturbation theory, at 300 eV and Γ. They were interpolated to 4×4×4 wavevectors. The long-ranged forces of the Born charges are left out in this cell, where the filled and empty levels at that k-point, which may be a defect's, lie within 0.5 eV, and the levels there are smeared by 0.05 eV. A mode's diffusivity sums its couplings to the others by the heat flux, and we gave that sum's delta function a Gaussian's standard deviation of 0.3 meV, which is four spacings of the lower half of the modes. The modes have Bose–Einstein statistics, and the structure is frozen at every temperature. Anharmonicity, the long free paths of sound waves, any electrons' heat and a film's interfaces are left out.", "known_error": "It usually reads low, and it failed its check on changes. For about 35 chalcogenide glasses and films at room temperature, it gave a median of about 0.75 of the measured value, and 0.6 to 1.15 for eight in ten. Most bulk selenides read about 0.7, as did Ge₂Sb₂Te₅, the best-measured film, while one laboratory's films and two Te-rich glasses mostly read high. It followed the changes among bulk Ge–Ga–Se glasses, but among like tellurides it did worse than assuming none. Other temperatures are unchecked, and many such glasses soften or crystallise below 600 K.", "at_300_k_w_per_m_k": 0.154, "along_x_y_and_z_at_300_k_w_per_m_k": [0.142, 0.157, 0.164], "by_temperature_w_per_m_k": {"100 K": 0.144, "150 K": 0.15, "200 K": 0.152, "250 K": 0.154, "300 K": 0.154, "400 K": 0.155, "500 K": 0.155, "600 K": 0.155}}, "notes_on_the_results": {"remarks": ["3 of the 6 melts showed Bragg peaks at first, and ended amorphous only when cooled again, faster."]}, "run_times": ["r²SCAN+rVV10 relaxation, perturbation theory and Allen–Feldman sums in our DFT code (98 atoms): 1,023 s on 16 vCPUs (AMD EPYC)."]}